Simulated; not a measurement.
{"formula": "YRhZnSi2", "space_group": "I-4m2", "property": "plasma frequency and Fermi velocity", "method": {"name": "r²SCAN", "program": "The DFT code and BoltzTraP2 26.3.1", "known_error": "In our tests on 28 metals, its plasma frequencies missed the measured ones by 13% in the median and were mostly too high, most of all in the magnets Fe and FeSn, at 1.7 and 2.6 times the measured."}, "notes": ["BoltzTraP2 interpolated the bands from 264 irreducible k-points. The sums over the Fermi surface are at 300 K, without spin–orbit coupling. The plasma frequency is Drude's, unscreened. All electrons are taken to have one mean free path λ, which isn't calculated. Correlations that make electrons heavier are left out."], "values": {"plasma_frequency_eV": 4.25, "rms_fermi_velocity_1e5_m_per_s": 5.63, "resistivity_times_mean_free_path_1e-16_ohm_m2": 16.2, "lowest_plasma_frequency_eV": 3.98, "highest_plasma_frequency_eV": 4.76, "resistivity_times_mean_free_path_along_best_axis_1e-16_ohm_m2": 12.2, "resistivity_times_mean_free_path_along_worst_axis_1e-16_ohm_m2": 19.5}, "structure": {"cell": {"a": 3.974, "c": 10.384}, "sites": [["Y", "2a", 0, 0, 0], ["Rh", "2c", 0, 0.5, 0.25], ["Zn", "2d", 0, 0.5, 0.75], ["Si", "4e", 0, 0, 0.3867]], "relaxed_in": "r²SCAN", "starting_structure": "a calculated one from the Alexandria database"}, "ground_state": {"method": "r²SCAN", "program": "dft", "energy_above_hull_meV_per_atom": 13, "magnetic_order": "none"}, "notes_on_the_results": {"notes": ["The plasma frequency is 3.98 eV in the ab plane and 4.76 along c, with a root mean square of 4.25. On their own k-mesh, these sums have 0.36 states per eV and atom at the Fermi level.", "The resistivity times λ is 19.5 × 10⁻¹⁶ Ω m² in the ab plane and 12.2 along c, with a harmonic mean of 16.2."]}, "run_times": {"this_property": ["r²SCAN single point with band energies, 3 runs (5 atoms, 576 k-points): from 8 s (bands at 89 k-points) to 19 s (bands at 320 k-points) on 4 vCPUs (AMD EPYC), summing to 45 s.", "BoltzTraP2, band interpolation and Boltzmann transport, 2 runs (5 atoms, 3 bands): 4 s (89 irreducible k-points) and 5 s (264 irreducible k-points) on 4 vCPUs (AMD EPYC).", "Together these used 3.6 vCPU-minutes."]}}